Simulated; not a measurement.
{"formula": "PtSnTe", "space_group": "Pca2_1", "property": "band gap under pressure", "method": {"name": "r²SCAN, from cells of slightly less and more volume with the shape and atoms relaxed, at 0 K", "program": "dft", "known_error": "In our tests of r²SCAN on nine mostly stiff crystals without moments, the gap's dE/d ln V was on average 1.0 eV from the measured one and its dE/dP 7 meV per GPa, though a soft crystal's error per GPa can be many times that."}, "caution": "Some of these results are doubtful; see the notes after them.", "values": {"gap_slope_with_pressure_meV_per_GPa": null, "gap_slope_with_log_volume_eV": null, "least_direct_gap_slope_with_log_volume_eV": null, "hydrostatic_bulk_modulus_GPa": 106}, "structure": {"cell": {"a": 6.542, "b": 6.567, "c": 6.528}, "sites": [["Pt", "4a", 0.0043, 0.2452, 0], ["Sn", "4a", 0.1286, 0.1189, 0.37], ["Te", "4a", 0.1247, 0.6287, 0.1229]], "relaxed_in": "r²SCAN", "starting_structure": "a calculated one from the Materials Cloud three-dimensional crystals database, as copied in the data set Massive Atomic Diversity"}, "ground_state": {"method": "r²SCAN", "program": "dft", "energy_above_hull_meV_per_atom": 0, "band_gap_eV": 0.06, "band_gap_with_spin_orbit_eV": 0.0, "magnetic_order": "none"}, "notes_on_the_results": {"notes": ["With 1% less and more volume (steps of 0.01 in ln V), and the shape and atoms relaxed, the pressure changes by +1.09 and −1.03 GPa, which is a bulk modulus of 106 GPa. Each 1% of volume changes a by 0.33%, b by 0.35% and c by 0.33%.", "The r²SCAN gap falls under 0.05 eV, which counts as none, when stretched, so no slope is given. From the squeezed cell to the stretched one, the conduction bands begin 0.067, 0.058 and 0.050 eV above the top of the valence bands.", "Spin–orbit coupling closes the gap in r²SCAN, so these values, which leave it out, may be far off.", "The remaining notes are on the crystal's structure and ground state.", "Without spin–orbit coupling, a narrow gap in r²SCAN of a compound of Sb, Te, Hg or Tl can be too wide as well as too narrow."]}, "run_times": {"this_property": ["r²SCAN relaxation in a fixed cell, 6 runs (12 atoms, 128 k-points): from 14 s (1 step) to 40 s (4 steps) on 16 vCPUs (AMD EPYC), summing to 2.8 min.", "r²SCAN single point with band energies, 3 runs (12 atoms, 96 k-points, bands at 113 k-points): 23 to 33 s each on 16 vCPUs (AMD EPYC), summing to 80 s.", "Together these used 65 vCPU-minutes."]}}